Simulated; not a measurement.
{"formula": "Y4Mg5", "space_group": "I4/mmm", "property": "electric field gradients and quadrupole couplings", "method": {"name": "r²SCAN", "program": "dft", "known_error": "In our tests on 74 crystals, none a known magnet or with a U, 83 quadrupole couplings lay typically 10% from the measured ones, but small ones can be far off, and in four salts with nearly degenerate d orbitals Fe's Mössbauer splittings were mostly 1.6 to 3 times too large."}, "notes": ["The gradients are for atoms at rest. Vzz is the tensor's principal value of largest size. A coupling is the size of eQVzz/h, for the isotope's tabulated quadrupole moment Q (Stone, IAEA, INDC(NDS)-0833, 2021). A site's number counts its element's sites in the structure's order.", "The gradients are those of the magnetic state, whose order, uneven filling of the orbitals or slight distortion can give a site a gradient or an asymmetry that the structure's symmetry forbids. Where it makes a site's atoms differ, the largest is given. An NQR line leaves out the hyperfine field of that order, which would split it.", "The remaining notes are on the crystal's structure and ground state.", "r²SCAN can give a metal moments that are too large, or that the real one lacks, and can choose the wrong order."], "caution": "Some of these results are doubtful; see the notes after them.", "values": {"sites": {"Y": {"Vzz_1e21_V_per_m2": -3.33, "asymmetry": 0.66}, "Mg1": {"Vzz_1e21_V_per_m2": 0.19, "asymmetry": 0.0, "Vzz_axis": "along c", "isotope": "25Mg", "quadrupole_coupling_size_MHz": 0.934, "highest_NQR_line_MHz": 0.28}, "Mg2": {"Vzz_1e21_V_per_m2": 0.71, "asymmetry": 0.16, "Vzz_axis": "at right angles to c", "isotope": "25Mg", "quadrupole_coupling_size_MHz": 3.43, "highest_NQR_line_MHz": 1.02}}}, "structure": {"cell": {"a": 9.935, "c": 5.044}, "sites": [["Y", "8i", 0.3223, 0, 0], ["Mg", "2a", 0, 0, 0], ["Mg", "8h", 0.3401, 0.3401, 0]], "relaxed_in": "r²SCAN", "starting_structure": "a calculated one from the Alexandria database"}, "ground_state": {"method": "r²SCAN", "program": "dft", "energy_above_hull_meV_per_atom": 66, "magnetic_order": "ferromagnetic", "kind_of_order_is_decided_in_this_method": false}, "notes_on_the_results": {"notes": ["At Y, a coarser mesh of k-points may change the gradient by up to a quarter, or by 0.04 × 10²¹ V/m² where it is small."]}, "run_times": {"this_property": ["r²SCAN single point with electric field gradients, 2 runs (9 atoms, spin-polarised): 45 s (1,029 k-points) and 69 s (2,048 k-points) on 16 vCPUs (AMD EPYC)."]}}